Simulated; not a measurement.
{"formula": "CdSnAsP", "space_group": "Cc", "property": "piezoelectric response", "method": {"name": "r²SCAN+rVV10, from the Berry phases and stresses of strained cells, the Born charges and the vibrations at Γ, at 0 K, with the response to a field in r²SCAN", "program": "dft", "known_error": "In our tests of r²SCAN on three crystals like wurtzite, d₃₃ was 2 to 20% from the measured one, and a soft crystal's coefficients, or those whose electrons' and atoms' parts largely cancel, can be much further off."}, "notes": ["The coefficients are the independent ones of one domain, in Voigt's notation, with x along a and y in the plane of a and b. e is for a held strain, and d for a free crystal.", "The values leave out spin–orbit coupling."], "caution": "Some of these results are doubtful; see the notes after them.", "values": {"largest_longitudinal_e_C_per_m2": 0.09, "largest_longitudinal_d_pC_per_N": 1.0, "largest_shear_d_pC_per_N": 3.1, "size_of_hydrostatic_d_pC_per_N": 0.5, "largest_longitudinal_g_mV_m_per_N": 7.9, "largest_thickness_coupling_k2_percent": 0.1, "largest_shear_thickness_coupling_k2_percent": 0.2, "largest_clamped_film_e31f_C_per_m2": 0.13, "largest_harvesting_figure_GPa": 0.1, "e_C_per_m2": {"e11": -0.05, "e12": -0.02, "e13": -0.02, "e15": -0.09, "e24": 0.1, "e26": 0.04, "e31": 0.03, "e32": -0.01, "e33": 0.01, "e35": 0.01}, "d_pC_per_N": {"d11": -0.4, "d12": 0.0, "d13": 0.0, "d15": -2.3, "d24": 2.5, "d26": 1.9, "d31": 0.3, "d32": -0.2, "d33": 0.0, "d35": 0.1}, "elastic_constants_GPa": {"C11": 106, "C12": 31.3, "C13": 51.0, "C22": 106, "C23": 51.3, "C33": 84.5, "C44": 38.9, "C55": 38.9, "C66": 18.4, "C15": -0.5, "C25": 0.9, "C35": -0.4, "C46": -0.1}}, "structure": {"cell": {"a": 8.501, "b": 8.502, "c": 7.228, "beta": 125.65}, "sites": [["Cd", "4a", 0, 0.1354, 0], ["Sn", "4a", 0.0113, 0.3777, 0.5008], ["As", "4a", 0.1341, 0.1243, 0.7497], ["P", "4a", 0.1296, 0.3808, 0.2514]], "relaxed_in": "r²SCAN+rVV10", "starting_structure": "a calculated one from the Open Quantum Materials Database"}, "ground_state": {"method": "r²SCAN+rVV10", "program": "dft", "energy_above_hull_meV_per_atom": 2, "magnetic_order": "none"}, "notes_on_the_results": {"notes": ["The longitudinal e is largest in size along (x, y, z) = (0.88, 0.00, 0.47), at −0.09 C/m². Of that, +0.72 comes from the electrons with the atoms held, and −0.81 from the atoms' shifts.", "A plate's most nearly longitudinal thickness vibration has a coupling k² of up to 0.1%, with the plate's normal along (x, y, z) = (0.91, 0.00, 0.42). Along it, the static permittivity with the cell held is 14.8, and the stiffness against stretching is 111 GPa. A shear thickness vibration's k² is up to 0.2%, with the normal along b. Its motion is along (x, y, z) = (0.00, 0.00, 1.00), with an e of 0.10 C/m² in size and a stiffness at zero field of 38.9 GPa. The static permittivity along that normal is 14.8.", "In a film that its substrate holds in the plane, the transverse coefficient e₃₁,f, which is the charge on its faces for a stretch in the plane, is up to 0.13 C/m² in size, with the film's normal along (x, y, z) = (0.65, 0.76, 0.00). With that normal, e₃₁,f is −0.13 C/m² for a stretch along (x, y, z) = (0.58, −0.50, 0.64), against +0.06 for one across that. Of the −0.13, +0.65 comes from the electrons with the atoms held, and −0.78 from the atoms' shifts. The harvesting figure e₃₁,f²/ε is up to 0.1 GPa, with the normal along (x, y, z) = (0.65, 0.76, 0.00), where the film's relative permittivity is 14.8.", "In size, the largest longitudinal d is 1.0 pC/N, along (x, y, z) = (0.26, 0.84, 0.47). The largest voltage coefficient g of a plate with electrodes on its faces, which is d over the free crystal's permittivity, both along its normal, is 7.9 mV m/N, along (x, y, z) = (0.27, 0.84, 0.47). The largest shear coefficient of any cut is 3.1 pC/N in size, with the field along b, and the shear in a plane that contains the field. The hydrostatic coefficient, which is the polarisation that an equal pressure on all sides gives, is 0.5 pC/N in size.", "The electrons' and the atoms' parts largely cancel, so e and the figures that follow from it are rough.", "The remaining notes are on the crystal's structure and ground state.", "In r²SCAN+rVV10, a gap as narrow as this crystal's is often half the real one, or less."]}, "run_times": {"this_property": ["r²SCAN+rVV10 finite-difference Γ-point phonons with their ground state (8 atoms, 180 k-points): 3.4 min on 16 vCPUs (AMD EPYC).", "r²SCAN DFPT permittivity and Born charges with their ground state (8 atoms, 180 k-points, further k-points of its own for the field's response): 2.5 min on 16 vCPUs (AMD EPYC).", "r²SCAN+rVV10 single point with Berry-phase polarisation, 9 runs (8 atoms, 448 k-points): 55 to 91 s each on 16 vCPUs (AMD EPYC), summing to 10 min.", "Together these used 4.3 vCPU-hours."]}}